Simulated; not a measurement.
{"formula": "Tl3LaNp2Se6", "space_group": "C2/m", "property": "magnetic ground state among collinear orders", "method": {"name": "r²SCAN+rVV10", "program": "dft", "known_error": "On compounds of Ce, Yb and the actinides in our tests, it told rightly whether a magnet has a net moment or is an antiferromagnet in 29 of 41, and gave moments to 30 of 43 that have no magnetic order."}, "notes": ["The moments are spins alone, and a site's is that within a sphere whose radius is about 0.4 of its atom's shortest bond.", "A label such as Se2 counts that element's sites, in the structure's order.", "The values with spin–orbit coupling rest on a further run, with no atom moved and the spins started along c. All the others leave it out. A small change in an actinide's spin doesn't show that the coupling matters little.", "A partly filled 5f shell has several states in r²SCAN, and a calculation can end in one that is up to 0.1 eV per atom above the lowest, with another gap and another ranking of the magnetic orders.", "The moments on neptunium are the spins alone, without the orbital moment, which opposes the spin and is usually as large or larger. The real moments on neptunium, and their order, may be quite different, or they may vanish.", "r²SCAN puts the filled 5f levels of neptunium too high and the empty ones too low, so the real gap may be much wider than r²SCAN's.", "With spin–orbit coupling a gap in r²SCAN+rVV10 is usually too narrow, so it needn't be nearer the real one than the gap without."], "caution": "Some of these results are doubtful; see the notes after them.", "structure": {"cell": {"a": 7.461, "b": 12.922, "c": 8.012, "beta": 108.08}, "sites": [["Tl", "2a", 0, 0, 0], ["Tl", "4g", 0, 0.3343, 0], ["La", "2d", 0, 0.5, 0.5], ["Np", "4h", 0, 0.1668, 0.5], ["Se", "4i", 0.2306, 0, 0.7104], ["Se", "8j", 0.2406, 0.3303, 0.7123]], "relaxed_in": "r²SCAN+rVV10", "starting_structure": "a calculated one from the Alexandria database"}, "values": {"magnetic_order": "ferromagnetic", "kind_of_order_is_decided_in_this_method": false, "net_moment_μB_per_formula_unit": 8.0, "magnetisation_T": 0.25, "site_moments_μB": {"La": 0.03, "Np": 3.71, "Se2": -0.03}, "with_spin_orbit": {"sizes_of_spin_moments_μB": {"Np": 3.56}, "net_spin_moment_μB_per_formula_unit": 7.75}, "without_it_on_the_same_k_points": {"sizes_of_spin_moments_μB": {"Np": 3.71}, "net_spin_moment_μB_per_formula_unit": 8.0}, "list_of_orders": [{"order": "spins opposed in 1/3 of the Np–Np pairs at 4.31 Å and half at 8.01 Å", "energy_meV_per_magnetic_atom": -0.7}, {"order": "spins opposed in none of the Np–Np pairs at 4.31 Å and all at 8.01 Å", "energy_meV_per_magnetic_atom": -0.4}, {"order": "parallel spins", "energy_meV_per_magnetic_atom": 0}, {"order": "spins opposed in 1/3 of the Np–Np pairs at 4.31 Å and none at 8.01 Å", "energy_meV_per_magnetic_atom": 0.2}, {"order": "spins opposed in all of the Np–Np pairs at 4.31 Å and none at 8.01 Å", "energy_meV_per_magnetic_atom": 3.1}]}, "ground_state": {"method": "r²SCAN+rVV10", "program": "dft", "energy_above_hull_meV_per_atom": 0}, "notes_on_the_results": {"notes": ["By their coarse meshes of k-points, the list's energies can be several meV off.", "The magnetic order is undecided, since the lowest states are too close to rank with confidence. One of them has opposed spins and no net moment, and the values are for another.", "No state is clearly lower than this one, of those found from 11 collinear starts. The list's distances and energies, per Np, are from rougher runs with fewer k-points, on the structure relaxed from parallel spins. With the full k-points, and relaxed only where that promised a gain, the best other state (spins opposed in none of the pairs at 4.31 Å and all at 8.01 Å) lies 0.3 meV per Np lower. That is so slight that parallel spins are shown by convention. The gap depends on the order: in r²SCAN+rVV10 and on the same k-points, another state, with opposed spins and no net moment, has a gap that is 0.08 eV wider. In the rougher runs, an opposed order at −0.7 meV per Np has a gap in r²SCAN+rVV10 that is 0.35 eV wider than parallel spins'. The list leaves out further states, from +0.3 up."]}}